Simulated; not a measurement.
{"formula": "Rb3Pa3UN8", "space_group": "R-3m", "property": "refractive index and optical absorption", "method": {"name": "r²SCAN with spin–orbit coupling, by independent particles, with the shift that would give HSE06's gap without the coupling, and without excitons, local fields or phonons", "program": "dft", "known_error": "In our tests it missed 15 measured gaps of compounds of Tl, Pb or Bi by 0.4 eV on average, mostly too low, and eight refractive indices were 4% too high."}, "notes": ["Each transition is smeared by 0.1 eV, which limits how well an onset is placed.", "The remaining notes are on the crystal's structure and ground state.", "Few compounds of Pa have been made, so a missing competing phase is likelier than usual.", "In our tests against measurement, r²SCAN bound U₂N₃ too strongly, by 0.12 to 0.15 eV per atom, though it had UN's formation energy right.", "The gap in r²SCAN is typically 20 to 30% too narrow, by our tests.", "With spin–orbit coupling a gap in r²SCAN is usually too narrow, so it needn't be nearer the real one than the gap without."], "values": {"refractive_index_at_long_wavelengths": 2.31, "electronic_permittivity": 5.34, "refractive_index_at_589_nm": 2.43, "refractive_index_at_589_nm_by_polarisation": {"across c": 2.59, "along c": 2.09}, "birefringence_at_long_wavelengths": 0.417, "birefringence_at_589_nm": 0.497, "abbe_number": null, "onset_of_direct_absorption_at_1_per_μm_eV": 2.97, "onset_above_band_gap_eV": 0.39, "onset_of_direct_absorption_at_10_per_μm_eV": 3.61, "direct_absorption_at_589_nm_per_μm": 0, "efficiency_of_an_ideal_solar_cell_0.5_μm_thick_by_direct_absorption_percent": 5.4}, "structure": {"cell": {"a": 7.136, "c": 20.283}, "sites": [["Rb", "9d", 0.5, 0, 0.5], ["Pa", "9e", 0.5, 0, 0], ["U", "3a", 0, 0, 0], ["N", "6c", 0, 0, 0.2836], ["N", "18h", 0.16, 0.84, 0.048]], "relaxed_in": "r²SCAN", "starting_structure": "a calculated one from the Alexandria database"}, "ground_state": {"method": "r²SCAN", "program": "dft", "energy_above_hull_meV_per_atom": 27, "magnetic_order": "none"}, "notes_on_the_results": {"notes": ["Every transition is moved up by 1.23 eV, which without the coupling would make the least direct gap 3.12 eV, as in HSE06. The coupling narrows r²SCAN's least direct gap by 0.51 eV, to 1.37 eV, which the shift makes 2.60 eV. It narrows r²SCAN's band gap by 0.49 eV, and the same change turns the 3.07 eV in HSE06 into 2.58 eV.", "Direct absorption that is under 1 per μm, but can still matter in a thick piece, begins at the least direct gap of 2.60 eV.", "Some polarisation reaches 1 per μm at 2.92 eV, and at 3.47 eV all of them do, a spread of 0.55 eV. By axis, it is first reached at 2.92 eV across c and 3.47 eV along c.", "Up to 10 eV, the mean ε₂, smoothed by 0.1 eV, has a peak of 6.2 at 6.0 eV.", "The mean index rises by 0.1104 from 656 to 486 nm, for an Abbe number of 13.0, which doesn't count, since the crystal absorbs at or near those wavelengths.", "Sunlight (AM1.5G) offers 5.3 mA/cm² above the band gap of 2.58 eV, of which a film 500 nm thick on a mirror, with no reflection at its front, absorbs 2.6. With only the radiative loss of a perfect absorber with that gap, a film's efficiency would be 5.4%.", "Without the coupling, by the same functional and shift, absorption would reach 1 per μm at 3.46 eV, which is 0.39 eV above its band gap of 3.07 eV; the spread between polarisations would be 0.28 eV; the index at 589 nm would be 2.43; the Abbe number would be 14.7; a film's efficiency would be 1.6%.", "With an empty 5f shell, the real absorption can begin far under HSE06's gap. UO₃'s begins about 1 eV under it (Wei et al., Chem. Sci. 16, 6744, 2025), and uranyl salts absorb from 2.5 eV (Skrodzki et al., Sci. Rep. 8, 11629, 2018), though our HSE06 gives UO₂F₂ a gap of 5.0 eV. r²SCAN misplaces the f levels of Pa and uranium, so the transitions from or to them are unreliable."]}, "run_times": {"this_property": ["r²SCAN single point (15 atoms, 50 k-points): 15 s on 4 vCPUs (Intel Xeon).", "HSE06 single point with band energies (15 atoms, 50 k-points, bands at 2 k-points): 96 s on 16 vCPUs (AMD EPYC).", "r²SCAN+SOC single point with band energies (15 atoms, 50 k-points, with a search for the band edges over many further k-points): 14 s on 16 vCPUs (Intel Xeon).", "r²SCAN+SOC single point with independent-particle optics (15 atoms, 4×4×4 k-mesh, 16×16×16 k-mesh for the optics, 212 empty bands): 52 min on 32 vCPUs (AMD EPYC).", "r²SCAN single point with independent-particle optics (15 atoms, 4×4×4 k-mesh, 16×16×16 k-mesh for the optics, 166 bands): 2.1 min on 16 vCPUs (Intel Xeon).", "r²SCAN single point with independent-particle optics (15 atoms, 4×4×4 k-mesh, 166 bands, k·p interpolation between the k-points): 88 s on 4 vCPUs (Intel Xeon).", "Together these used 29 vCPU-hours."]}}